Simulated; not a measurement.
{"formula": "Au2S", "space_group": "Pn-3m", "property": "spin–orbit splittings at the band edges", "method": {"name": "r²SCAN with spin–orbit coupling", "program": "dft", "known_error": "In our tests on 11 semiconductors with no atom heavier than tellurium, r²SCAN's split-off energies were typically 5% under the measured ones (in Carrier and Wei, arXiv:cond-mat/0403409), while its gaps are usually too narrow, and its spin splittings have had only one test against measurement (Sakano et al., arXiv:1205.3005)."}, "notes": ["The bands, and so the gap, were made self-consistent with spin–orbit coupling, with no atom moved.", "The crystal has an inversion, which with time reversal keeps every level twofold, so no band's spins are split.", "The remaining notes are on the crystal's structure and ground state.", "The gap in r²SCAN is typically 20 to 30% too narrow, by our tests.", "With spin–orbit coupling a gap in r²SCAN is usually too narrow, so it needn't be nearer the real one than the gap without."], "caution": "The crystal's structure or ground state is in some doubt; see the notes after the results.", "structure": {"origin_choice": 2, "cell": {"a": 5.279}, "sites": [["Au", "4b", 0, 0, 0], ["S", "2a", 0.25, 0.25, 0.25]], "relaxed_in": "r²SCAN", "starting_structure": "a measured one from the Crystallography Open Database"}, "values": {"r²SCAN_gap_without_the_coupling_eV": 2.43, "r²SCAN_gap_with_the_coupling_eV": 2.0, "valence_top_at": "Γ", "conduction_bottom_at": "Γ", "valence_split_off_energy_eV": 0.42, "valence_spin_splitting_meV": 0, "valence_spin_splitting_coefficient_α_eV_Å": 0, "conduction_spin_splitting_meV": 0, "conduction_spin_splitting_coefficient_α_eV_Å": 0}, "ground_state": {"method": "r²SCAN", "program": "dft", "energy_above_hull_meV_per_atom": 0, "magnetic_order": "none"}, "notes_on_the_results": {"notes": ["Without the coupling, the valence edge at Γ is a threefold level. With it, the edge there is twofold, counting spins, and a fourfold level lies 416 meV lower, which is the split-off energy. The coupling has the reverse of its sign in p orbitals, so papers often give this energy a minus sign.", "Without the coupling, the conduction edge isn't a threefold level that lies clear of the other bands, so it gets no split-off energy.", "The remaining notes are on the crystal's structure and ground state.", "Its volume ends 16% larger than in the measured structure from which it began, which is beyond the usual error."]}, "run_times": {"this_property": ["r²SCAN+SOC single point with band energies (6 atoms, 54 k-points, with a search for the band edges): 24 s on 16 vCPUs (Intel Xeon)."]}}